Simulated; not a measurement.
{"formula": "C8H5NiS3Se2", "space_group": "P2_1", "property": "orbital make-up of the electronic states", "method": {"name": "r²SCAN+rVV10, with Löwdin's projections of the states", "program": "our DFT code", "known_error": "In our tests on 61 crystals, our DFT code and VASP agreed within 0.05 eV on a centre and 1 point on a share nine times in ten, but another choice of orbitals often changes a share by 10 to 60% of itself, and typically moves a centre by 0.1 eV, or by 0.3 for an early metal's d and 0.7 for a metal's p."}, "notes": ["Our DFT code projects the states on free atoms' orbitals, made orthogonal by Löwdin's method, and our own script averages over energy, so counts and shares are approximate.", "A shell's centre is the mean energy of the middle 80% of its filled states, over all its element's atoms, and its marks are the means around their 10% and 90% points. Its count includes its share of the bonds, so a formally empty shell has one too.", "Energies are from the valence-band top, and states are counted down to −12 eV, or −17 for C 2p, Se 4p and S 3p. A shell may have gaps between its marks, so its centre is a mean and needn't be a level. Weight in a distant band can pull a mark far out, and the centre too.", "The shares of the highest filled and the lowest empty state are means over any states that are degenerate with them. Those within 0.3 eV can differ, since a flatter band nearby can outweigh that state.", "The rest of the states lies in shells that aren't named, such as most elements' outer s, or in no orbital, as between the atoms. Most metals' empty p shells aren't projected on, so their neighbours' counts and shares take in part of that weight.", "These states are calculated without spin–orbit coupling, which would split Se 4p.", "The remaining notes are on the crystal's structure and ground state.", "Without a U, the gap in r²SCAN+rVV10 of a compound with moments on an open d shell can be several times too narrow.", "r²SCAN+rVV10 can choose the wrong magnetic order, or give one to a crystal that really has none."], "structure": {"cell": {"a": 5.935, "b": 7.896, "c": 11.787, "beta": 98.74}, "sites": [["Ni", "2a", 0.0366, 0.0028, 0.2683], ["C", "2a", 0.0409, 0.67, 0.872], ["C", "2a", -0.0085, 0.8794, 0.1101], ["C", "2a", 0.1052, 0.0394, 0.1016], ["C", "2a", 0.1694, 0.0329, 0.5382], ["C", "2a", 0.2249, 0.4123, 0.8593], ["C", "2a", 0.2414, 0.5911, 0.8431], ["C", "2a", 0.3588, 0.9587, 0.5075], ["C", "2a", 0.444, 0.9867, 0.7302], ["H", "2a", -0.0011, 0.3035, 0.1328], ["H", "2a", 0.0633, 0.7564, 0.0974], ["H", "2a", 0.2731, 0.0556, 0.0783], ["H", "2a", 0.3512, 0.3188, 0.8459], ["H", "2a", 0.383, 0.6568, 0.8153], ["Se", "2a", 0.0861, 0.5846, 0.5699], ["Se", "2a", 0.3718, 0.8998, 0.3547], ["S", "2a", 0.1733, 0.0644, 0.6836], ["S", "2a", 0.4254, 0.4097, 0.3811], ["S", "2a", 0.4332, 0.4914, 0.1335]], "relaxed_in": "r²SCAN+rVV10", "starting_structure": "a measured one from the Crystallography Open Database"}, "values": {"filled_shells": {"Ni 3d": {"electrons_per_atom": 8.5, "centre_eV": -2.7, "lower_mark_eV": -4.5, "upper_mark_eV": -1.3}, "C 2p": {"electrons_per_atom": 3.1, "centre_eV": null, "lower_mark_eV": null, "upper_mark_eV": -2.6}, "H 1s": {"electrons_per_atom": 0.7, "centre_eV": -7.61, "lower_mark_eV": -10.1, "upper_mark_eV": -5.5}, "Se 4p": {"electrons_per_atom": 4.2, "centre_eV": -3.22, "lower_mark_eV": -6.7, "upper_mark_eV": -0.9}, "S 3p": {"electrons_per_atom": 4.0, "centre_eV": -4.15, "lower_mark_eV": -9.2, "upper_mark_eV": -1.2}}, "shares_within_0.3_eV_of_the_valence_band_top_percent": {"Se 4p": 39, "C 2p": 32, "Ni 3d": 16, "S 3p": 11, "the rest": 2}, "shares_within_0.3_eV_of_the_conduction_band_bottom_percent": {"Ni 3d": 38, "C 2p": 30, "Se 4p": 26, "S 3p": 4, "the rest": 2}, "shares_of_the_highest_filled_state_percent": {"Se 4p": 41, "C 2p": 32, "Ni 3d": 13, "S 3p": 13, "the rest": 2}, "shares_of_the_lowest_empty_state_percent": {"Ni 3d": 39, "C 2p": 30, "Se 4p": 26, "S 3p": 3, "the rest": 3}}, "ground_state": {"method": "r²SCAN+rVV10", "program": "our DFT code", "energy_above_hull_meV_per_atom": 309, "magnetic_order": "antiferromagnetic"}, "notes_on_the_results": {"notes": ["Part of C 2p lies far down, among the s bands, which pull its lower mark down to −12.9 eV, and can pull its centre too, which comes out at −6.68 eV, so neither is given as a value."]}, "run_times": {"this_property": ["Our DFT code, r²SCAN+rVV10 single point with density of states (76 atoms, 36 k-points, 175-point k-mesh for the density of states, spin-polarised): 16 min on 16 vCPUs (Intel Xeon)."]}}